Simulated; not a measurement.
{"formula": "Cd2ZnSe2S", "space_group": "Cmc2_1", "property": "point defect", "of": {"defect": "S on Se's site"}, "method": {"name": "r²SCAN+rVV10 supercell at one k-point, searched from several starting structures in PBEsol, corrected for its size, and set against HSE06's band edges", "program": "VASP 6.6.1, with our DFT code for the band edges and the permittivity, and pydefect 0.10.1 for the correction"}, "notes": ["Charges from +2 to −2 were calculated, in a supercell of 48 atoms whose images lie 9.8 Å apart. There, at one mean-value k-point, away from Γ, VASP relaxed 17 defect structures with PBEsol, and then, with r²SCAN+rVV10, the best at each charge that the defect held. A relaxation stops, often at its first step in the second functional, once it is predicted to gain under 4 meV more in the first or 8 meV in the second, and that gain is counted. One that runs out of steps may have up to 50 meV left. The size correction (after Kumagai and Oba) uses a static permittivity of 9.2 to 9.8 by axis.", "An electron that might trap itself beside it wasn't sought. Only the nearest neighbours are listed, so longer bonds may be left out.", "The remaining notes are on the crystal's structure and ground state.", "The gap in r²SCAN+rVV10 is typically 20 to 30% too narrow, by our tests."], "caution": "Some of these results are doubtful; see the notes after them.", "structure": {"cell": {"a": 12.505, "b": 7.166, "c": 6.708}, "sites": [["Cd", "8b", 0.1588, 0.1754, 0], ["Zn", "4a", 0, 0.3515, 0.4833], ["Se", "8b", 0.1557, 0.1793, 0.6059], ["S", "4a", 0, 0.3563, 0.1348]], "relaxed_in": "r²SCAN+rVV10", "starting_structure": "a calculated one from the Alexandria database"}, "values": {"host_band_gap_eV": 2.03, "stable_charges": [0], "transition_levels": [], "formation_energy_with_fermi_level_at_valence_band_top_eV": {"0": 0.04}, "formation_energy_with_fermi_level_in_mid_gap_eV": 0.04, "growth_for_these_energies": {"favours_the_defect": "most", "chemical_potentials_from_elements_at_0_K_eV": {"S": -1.57, "Se": -1.45}, "in_equilibrium_with": ["the phases into which the crystal would decompose, in its place", "solid CdSe from the Materials Project", "solid CdS from the Materials Project"]}, "opposite_growth": {"chemical_potentials_from_elements_at_0_K_eV": {"S": -0.29, "Se": 0.0}, "in_equilibrium_with": ["the phases into which the crystal would decompose, in its place", "solid ZnS from the Materials Project", "solid ZnSe from the Materials Project"], "adds_to_formation_energy_eV": 0.17}}, "ground_state": {"method": "r²SCAN+rVV10", "program": "our DFT code", "energy_above_hull_meV_per_atom": 22, "magnetic_order": "none"}, "notes_on_the_results": {"notes": ["Aligned by the mean electrostatic potential, HSE06's valence-band top lies 0.32 eV below r²SCAN+rVV10's, and its conduction-band bottom 0.25 eV above r²SCAN+rVV10's, whose gap is 1.46 eV with the supercell's settings. Unless it is said below, a deep level stays put while those edges move, so its depth changes by that edge's shift.", "The defect is neutral at every Fermi level, with no level in the gap.", "At a charge of 0, it has 1 Zn at 2.34 Å and 3 Cd at 2.56 Å, where Se had 1 Zn at 2.45 Å and 3 Cd at 2.64 Å.", "These energies put the crystal 22 meV per atom above its competing phases of other formulas, which is within the functional's error, so it is taken as level with them, which narrows the chemical potentials' range or fixes them.", "With the Fermi level at the valence-band top, the formation energy is 1.67 eV at a charge of +2. By these runs that charge is never stable, and in a larger cell the defect may not keep it."], "on_the_method": {"known_error": "This sort of defect wasn't checked systematically, but donors' levels deeper than 0.1 eV were 0.4 eV from measured ones on average, and anion vacancies' 0.6 eV; formation energies were 0.5 eV off for Schottky and Frenkel pairs, nearly all in halides, and a like calculation of neutral oxygen vacancies was 0.8 eV off."}}, "run_times": {"this_property": ["Our DFT code, r²SCAN single point, 2 runs (12 atoms): 9 s (36 k-points) and 20 s (128 k-points) on 4 vCPUs (AMD EPYC).", "Our DFT code, r²SCAN single point with band energies, 3 runs (12 atoms, 36 k-points): from 10 s (bands at 4 k-points) to 27 s (bands at 57 k-points) on 4 vCPUs (AMD EPYC), summing to 47 s.", "Our DFT code, HSE06 single point (12 atoms, 36 k-points): 69 s on 16 vCPUs (AMD EPYC).", "Our DFT code, r²SCAN single point with band energies (12 atoms, 64 k-points, bands at 4 k-points): 20 s on 4 vCPUs (AMD EPYC).", "Our DFT code, r²SCAN DFPT Γ-point phonons, permittivity and Born charges with their ground state (12 atoms, 72 k-points, 6×6×6 k-mesh for the density and further k-points of its own for the field's response): 2.7 min on 16 vCPUs (AMD EPYC).", "pydefect, finite-size charge corrections, 14 runs: 2 to 3 s each on 4 vCPUs, summing to 32 s.", "Its runs, timed or not, include those on the perfect crystal, and any on an element, but not those behind its hull of competing phases."]}}